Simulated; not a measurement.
{"material": "amorphous Ti₀.₉Mg₀.₁O₁.₉ on InP", "family": "amorphous insulators on silicon, germanium and other cubic channels", "design": {"channel": "InP", "host": "Ti", "guest": "Mg", "share": 0.1, "nitrogen": 0}, "what": "one periodic stack of amorphous Ti₀.₉Mg₀.₁O₁.₉ and InP(001), with two interfaces", "formula": "In48Mg5Ti45O107P40", "method": "A stack is periodic, with two abrupt interfaces on InP(001), and has no native oxide, interlayer, hydrogen or fixed charge. Both of the channel's faces end in In. The insulator has just enough extra anions to take the electrons of the faces' cut bonds. The insulator was melted and quenched between the faces by the learned potential PET-MAD, with every mass set to 25 u, under restraints that keep the channel whole, its back bonds free of anions, the anions apart and the film unpolarised. Then r²SCAN relaxed it for up to about eight steps at one k-point, with the channel's inner planes held, and lined up the two sides by the potentials at their atoms. The insulator's edges are medians over 6 cells of the glass alone, which PET-MAD quenched and r²SCAN relaxed. They are from PBE0 with 1/ε∞ of exact exchange, in one snapshot of PET-MAD's zero-point and 300 K vibrations. The channel's edges are HSE06's at r²SCAN's lattice, with the valence edge raised as spin–orbit coupling raises r²SCAN's. The code is our DFT code, but for the channel's lattice and spin–orbit shift and the glass's ε∞, which are VASP's.", "check_against_measurements": {"summary": "This method failed its check, against internal photoemission from one group on 12 channels and photoemission from seven groups on silicon. Between channels, a change in the insulator's conduction edge over the channel's valence edge was 0.68 eV off (root mean square), where 0.5 was allowed and predicting no change gives 0.70. A change of insulator was 0.69 eV off for electrons, against 0.64, and 0.87 for holes, against 0.92. Without silica, both were about twice as far off as predicting no change. Against internal photoemission, the conduction edges of insulators other than silica lay 0.5 eV too low on silicon, on average, and 0.5 eV too high on germanium. Barriers for holes were 0.7 eV too high on average, and Al₂O₃'s and HfO₂'s on silicon 0.9 to 2.3 eV too high. Nine of the alloy channels weren't compared, SiGe among them. The channel's gap, which the barrier for electrons subtracts, is unchecked, as are the density, the permittivity and the bonds.", "properties": {}}, "caveats": ["The potential feels no long-range field, and it sets where the ions near the interface end up, and so the interface's dipole. Melting eight pairs again in r²SCAN moved their mean barriers by up to 0.7 eV, and the standard errors leave that out.", "A stack has a gap if r²SCAN gives it over 0.3 eV at its one k-point. The others are averaged in, and the mean is unsound if they are the majority.", "By our own rule, a cell is partly crystallised if its cations' strongest Bragg peak is over half a perfect crystal's. Glassy ones have 0.15 to 0.4 of it, and some lie between.", "The hybrid's gaps of these glasses can miss those of real films by about 2 eV either way. Silica's is 9.9 eV against a measured 8.9 (Afanas'ev and Stesmans, 2000)."], "this_stack": {"electron_barrier_ev": 1.155, "hole_barrier_ev": 2.165, "r2scan_gap_at_one_k_point_ev": 1.686}, "mean_of_all_stacks": {"electron_barrier_ev": 1.153, "hole_barrier_ev": 2.168, "percent_with_a_gap": 100.0}, "partly_crystallised": false, "strongest_bragg_peak_of_the_cations": 0.224, "mean_atom_of_the_channel_faces": {"bonds_to_insulator_anions": 2.438, "bonds_to_insulator_cations": 0.312, "bonds_along_the_face": 0.0, "share_with_under_four_bonds": 0.0}, "largest_force_left_ev_angstrom": 0.148, "quench_ps": 14.1, "structure_from_learned_potential": {"lattice_angstrom": [[11.81, 0.0, 0.0], [0.0, 11.81, 0.0], [0.0, 0.0, 31.312]], "sites_fractional": [["In", 0.9601, 0.9632, 0.4805], ["In", 0.2349, 0.254, 0.4776], ["In", 0.9906, 0.5035, 0.4729], ["In", 0.2395, 0.7464, 0.4681], ["In", 0.4843, 0.9965, 0.4737], ["In", 0.7458, 0.2332, 0.4558], ["In", 0.5079, 0.5185, 0.4717], ["In", 0.742, 0.7468, 0.4671], ["P", 0.1229, 0.3791, 0.4257], ["P", 0.361, 0.1269, 0.4285], ["P", 0.1132, 0.8788, 0.4279], ["P", 0.3702, 0.6222, 0.4244], ["P", 0.6139, 0.3766, 0.424], ["P", 0.8818, 0.1005, 0.4212], ["P", 0.6101, 0.8743, 0.4247], ["P", 0.872, 0.6225, 0.4233], ["In", 0.9997, 0.2475, 0.3795], ["In", 0.2439, 0.9986, 0.3788], ["In", 0.999, 0.7497, 0.3778], ["In", 0.2472, 0.4954, 0.3772], ["In", 0.4909, 0.2447, 0.3783], ["In", 0.742, 0.9916, 0.3769], ["In", 0.4956, 0.7475, 0.3767], ["In", 0.7476, 0.4961, 0.3771], ["P", 0.125, 0.125, 0.33], ["P", 0.375, 0.375, 0.33], ["P", 0.125, 0.625, 0.33], ["P", 0.375, 0.875, 0.33], ["P", 0.625, 0.125, 0.33], ["P", 0.875, 0.375, 0.33], ["P", 0.625, 0.625, 0.33], ["P", 0.875, 0.875, 0.33], ["In", 0.0, 0.0, 0.2829], ["In", 0.25, 0.25, 0.2829], ["In", 0.0, 0.5, 0.2829], ["In", 0.25, 0.75, 0.2829], ["In", 0.5, 0.0, 0.2829], ["In", 0.75, 0.25, 0.2829], ["In", 0.5, 0.5, 0.2829], ["In", 0.75, 0.75, 0.2829], ["P", 0.125, 0.375, 0.2357], ["P", 0.375, 0.125, 0.2357], ["P", 0.125, 0.875, 0.2357], ["P", 0.375, 0.625, 0.2357], ["P", 0.625, 0.375, 0.2357], ["P", 0.875, 0.125, 0.2357], ["P", 0.625, 0.875, 0.2357], ["P", 0.875, 0.625, 0.2357], ["In", 0.0, 0.25, 0.1886], ["In", 0.25, 0.0, 0.1886], ["In", 0.0, 0.75, 0.1886], ["In", 0.25, 0.5, 0.1886], ["In", 0.5, 0.25, 0.1886], ["In", 0.75, 0.0, 0.1886], ["In", 0.5, 0.75, 0.1886], ["In", 0.75, 0.5, 0.1886], ["P", 0.125, 0.125, 0.1414], ["P", 0.375, 0.375, 0.1414], ["P", 0.125, 0.625, 0.1414], ["P", 0.375, 0.875, 0.1414], ["P", 0.625, 0.125, 0.1414], ["P", 0.875, 0.375, 0.1414], ["P", 0.625, 0.625, 0.1414], ["P", 0.875, 0.875, 0.1414], ["In", 0.0062, 0.0008, 0.0921], ["In", 0.2618, 0.2388, 0.093], ["In", 0.005, 0.4974, 0.0962], ["In", 0.2532, 0.7493, 0.0914], ["In", 0.4997, 0.9987, 0.0924], ["In", 0.7542, 0.2453, 0.0931], ["In", 0.5048, 0.498, 0.0918], ["In", 0.7443, 0.7534, 0.0949], ["P", 0.1358, 0.3734, 0.0522], ["P", 0.3813, 0.1162, 0.041], ["P", 0.1361, 0.8823, 0.0423], ["P", 0.3881, 0.6316, 0.0419], ["P", 0.6248, 0.3634, 0.0445], ["P", 0.8879, 0.1292, 0.0435], ["P", 0.6241, 0.8729, 0.0443], ["P", 0.8779, 0.6293, 0.0529], ["In", 0.0128, 0.2666, 0.9997], ["In", 0.2705, 0.9856, 0.9863], ["In", 0.9958, 0.7545, 0.0047], ["In", 0.2528, 0.5001, 0.0048], ["In", 0.5173, 0.2277, 0.9891], ["In", 0.7539, 0.9999, 0.0004], ["In", 0.4963, 0.7704, 0.9895], ["In", 0.7812, 0.4774, 0.0117], ["Ti", 0.0518, 0.9079, 0.7128], ["O", 0.9568, 0.8951, 0.8854], ["O", 0.6229, 0.0367, 0.8107], ["Ti", 0.942, 0.2658, 0.519], ["O", 0.0624, 0.176, 0.498], ["O", 0.7829, 0.0643, 0.8704], ["O", 0.6381, 0.1106, 0.484], ["Ti", 0.2623, 0.5477, 0.6823], ["O", 0.0982, 0.5832, 0.7723], ["O", 0.3325, 0.6125, 0.7304], ["O", 0.0211, 0.5812, 0.5877], ["Ti", 0.8616, 0.3627, 0.6765], ["O", 0.3731, 0.0839, 0.8524], ["O", 0.2784, 0.7285, 0.7974], ["O", 0.5016, 0.0525, 0.7122], ["Ti", 0.5411, 0.3467, 0.8779], ["O", 0.5434, 0.8281, 0.8523], ["Ti", 0.0791, 0.7327, 0.7807], ["Ti", 0.5879, 0.9339, 0.6941], ["O", 0.6749, 0.672, 0.6015], ["Ti", 0.408, 0.9917, 0.9032], ["Ti", 0.6098, 0.1924, 0.8072], ["O", 0.9284, 0.4126, 0.9794], ["Ti", 0.3812, 0.531, 0.7845], ["Ti", 0.6903, 0.5633, 0.6524], ["O", 0.769, 0.695, 0.8844], ["O", 0.5756, 0.6726, 0.9446], ["O", 0.8214, 0.4739, 0.8643], ["O", 0.2046, 0.4686, 0.9392], ["O", 0.6472, 0.2516, 0.7585], ["O", 0.1163, 0.6438, 0.5044], ["O", 0.5548, 0.0318, 0.896], ["O", 0.7035, 0.0374, 0.6827], ["Ti", 0.4138, 0.7524, 0.8332], ["O", 0.9001, 0.0314, 0.6228], ["O", 0.9126, 0.4442, 0.7219], ["O", 0.048, 0.871, 0.6543], ["O", 0.1376, 0.2214, 0.954], ["Ti", 0.4122, 0.1653, 0.5688], ["O", 0.1269, 0.6279, 0.9877], ["O", 0.8321, 0.2792, 0.9202], ["Ti", 0.6352, 0.3119, 0.6261], ["Ti", 0.361, 0.3448, 0.6499], ["O", 0.5885, 0.2146, 0.5807], ["O", 0.4887, 0.0631, 0.5364], ["O", 0.4774, 0.739, 0.7753], ["O", 0.3179, 0.6527, 0.5518], ["Ti", 0.9951, 0.1415, 0.7464], ["Ti", 0.0502, 0.4232, 0.5872], ["O", 0.6031, 0.8768, 0.6391], ["O", 0.1588, 0.7157, 0.9017], ["O", 0.9543, 0.6899, 0.9405], ["Ti", 0.1517, 0.8609, 0.8801], ["O", 0.4162, 0.6027, 0.8379], ["Ti", 0.9526, 0.5116, 0.842], ["O", 0.142, 0.0478, 0.6086], ["O", 0.4317, 0.8525, 0.7061], ["O", 0.8315, 0.5859, 0.6518], ["Ti", 0.2483, 0.1128, 0.6468], ["O", 0.2634, 0.1725, 0.7923], ["O", 0.8551, 0.818, 0.5942], ["Ti", 0.974, 0.9137, 0.5995], ["Ti", 0.1367, 0.119, 0.9066], ["O", 0.9382, 0.6632, 0.8194], ["O", 0.9899, 0.4187, 0.5327], ["O", 0.6322, 0.6318, 0.4965], ["Ti", 0.1503, 0.6435, 0.5612], ["O", 0.3255, 0.3913, 0.7035], ["Ti", 0.2669, 0.329, 0.9309], ["Mg", 0.8238, 0.9314, 0.7612], ["Ti", 0.3592, 0.0015, 0.7173], ["O", 0.9639, 0.823, 0.7509], ["O", 0.89, 0.3387, 0.4708], ["O", 0.8484, 0.846, 0.4997], ["O", 0.0364, 0.2474, 0.5736], ["O", 0.9893, 0.4088, 0.8039], ["O", 0.7008, 0.9823, 0.5658], ["O", 0.9909, 0.1317, 0.8924], ["O", 0.2075, 0.2404, 0.877], ["O", 0.5043, 0.481, 0.7631], ["O", 0.0161, 0.4888, 0.8963], ["Ti", 0.8556, 0.8221, 0.9212], ["O", 0.7084, 0.6554, 0.7867], ["Ti", 0.656, 0.5728, 0.5548], ["O", 0.326, 0.3945, 0.5049], ["O", 0.5159, 0.3077, 0.6636], ["O", 0.6469, 0.4558, 0.6029], ["O", 0.8056, 0.194, 0.5309], ["O", 0.9278, 0.0802, 0.7948], ["O", 0.2658, 0.1592, 0.5392], ["Ti", 0.3254, 0.7704, 0.7447], ["O", 0.7252, 0.8903, 0.9113], ["O", 0.9585, 0.3902, 0.6337], ["O", 0.6755, 0.8518, 0.7341], ["Ti", 0.2114, 0.8307, 0.6333], ["O", 0.3335, 0.0969, 0.9338], ["O", 0.3762, 0.3566, 0.886], ["O", 0.0841, 0.2802, 0.7449], ["O", 0.7465, 0.504, 0.9466], ["O", 0.3587, 0.3315, 0.9758], ["O", 0.3969, 0.3229, 0.5834], ["O", 0.1195, 0.7892, 0.583], ["O", 0.2386, 0.6936, 0.6537], ["O", 0.9024, 0.2198, 0.7021], ["O", 0.7985, 0.5595, 0.5459], ["Ti", 0.9216, 0.0358, 0.8554], ["O", 0.194, 0.4757, 0.5719], ["O", 0.4745, 0.2701, 0.8229], ["Ti", 0.6478, 0.948, 0.8596], ["Ti", 0.3972, 0.7919, 0.553], ["Ti", 0.045, 0.441, 0.7486], ["Mg", 0.2524, 0.2743, 0.7416], ["Ti", 0.114, 0.1218, 0.558], ["O", 0.3314, 0.8621, 0.5967], ["O", 0.1665, 0.8001, 0.7322], ["Ti", 0.8687, 0.4164, 0.9208], ["O", 0.3447, 0.4904, 0.6327], ["O", 0.5513, 0.8034, 0.556], ["O", 0.017, 0.9926, 0.545], ["O", 0.2998, 0.1467, 0.7025], ["O", 0.3234, 0.9414, 0.7703], ["Ti", 0.0889, 0.605, 0.9316], ["O", 0.2527, 0.9534, 0.6726], ["Ti", 0.7969, 0.7215, 0.8275], ["O", 0.1016, 0.8204, 0.8267], ["O", 0.6655, 0.2622, 0.8551], ["O", 0.1314, 0.4926, 0.6964], ["O", 0.7696, 0.2389, 0.6394], ["Ti", 0.8308, 0.102, 0.6677], ["O", 0.3619, 0.8543, 0.5003], ["O", 0.314, 0.8741, 0.8652], ["O", 0.5826, 0.4946, 0.8792], ["O", 0.4006, 0.8874, 0.9546], ["O", 0.8721, 0.876, 0.977], ["Mg", 0.5813, 0.3688, 0.724], ["O", 0.1546, 0.9656, 0.9294], ["O", 0.1421, 0.0233, 0.8505], ["Ti", 0.6719, 0.8428, 0.5912], ["O", 0.2275, 0.2631, 0.6364], ["Mg", 0.8699, 0.6482, 0.5947], ["O", 0.7038, 0.4135, 0.68], ["Ti", 0.2696, 0.0316, 0.8172], ["Ti", 0.6135, 0.7099, 0.7473], ["Ti", 0.3558, 0.4552, 0.5557], ["O", 0.9126, 0.0118, 0.7125], ["Ti", 0.6625, 0.593, 0.9106], ["O", 0.3838, 0.1005, 0.6184], ["Mg", 0.7, 0.1757, 0.9127], ["O", 0.6145, 0.635, 0.6972], ["Ti", 0.6647, 0.114, 0.5424], ["O", 0.5022, 0.5027, 0.5387], ["O", 0.1094, 0.0415, 0.7361], ["Ti", 0.3208, 0.2777, 0.835], ["O", 0.5667, 0.2871, 0.9286], ["O", 0.7868, 0.8714, 0.8198], ["O", 0.6589, 0.1203, 0.9715], ["O", 0.2944, 0.3988, 0.7964]]}, "structure_after_r2scan": {"lattice_angstrom": [[11.81, 0.0, 0.0], [0.0, 11.81, 0.0], [0.0, 0.0, 31.312]], "sites_fractional": [["In", 0.9593, 0.9721, 0.4847], ["In", 0.2503, 0.2694, 0.476], ["In", 0.9368, 0.5044, 0.4855], ["In", 0.2406, 0.7502, 0.4693], ["In", 0.4888, 0.9973, 0.475], ["In", 0.7409, 0.2339, 0.4528], ["In", 0.5047, 0.5159, 0.4739], ["In", 0.7429, 0.7523, 0.4679], ["P", 0.1073, 0.3842, 0.4326], ["P", 0.3659, 0.1284, 0.4291], ["P", 0.1121, 0.8835, 0.4303], ["P", 0.3683, 0.6221, 0.4257], ["P", 0.6104, 0.3796, 0.4234], ["P", 0.8806, 0.1024, 0.4214], ["P", 0.6088, 0.8748, 0.4253], ["P", 0.8711, 0.6247, 0.4241], ["In", 0.0027, 0.249, 0.3806], ["In", 0.2446, 0.9997, 0.3796], ["In", 0.0027, 0.7516, 0.3786], ["In", 0.2398, 0.4901, 0.38], ["In", 0.4915, 0.2446, 0.3772], ["In", 0.7424, 0.9923, 0.3768], ["In", 0.4936, 0.7457, 0.3772], ["In", 0.7476, 0.4977, 0.3769], ["P", 0.125, 0.125, 0.33], ["P", 0.375, 0.375, 0.33], ["P", 0.125, 0.625, 0.33], ["P", 0.375, 0.875, 0.33], ["P", 0.625, 0.125, 0.33], ["P", 0.875, 0.375, 0.33], ["P", 0.625, 0.625, 0.33], ["P", 0.875, 0.875, 0.33], ["In", 0.0, 0.0, 0.2829], ["In", 0.25, 0.25, 0.2829], ["In", 0.0, 0.5, 0.2829], ["In", 0.25, 0.75, 0.2829], ["In", 0.5, 0.0, 0.2829], ["In", 0.75, 0.25, 0.2829], ["In", 0.5, 0.5, 0.2829], ["In", 0.75, 0.75, 0.2829], ["P", 0.125, 0.375, 0.2357], ["P", 0.375, 0.125, 0.2357], ["P", 0.125, 0.875, 0.2357], ["P", 0.375, 0.625, 0.2357], ["P", 0.625, 0.375, 0.2357], ["P", 0.875, 0.125, 0.2357], ["P", 0.625, 0.875, 0.2357], ["P", 0.875, 0.625, 0.2357], ["In", 0.0, 0.25, 0.1886], ["In", 0.25, 0.0, 0.1886], ["In", 0.0, 0.75, 0.1886], ["In", 0.25, 0.5, 0.1886], ["In", 0.5, 0.25, 0.1886], ["In", 0.75, 0.0, 0.1886], ["In", 0.5, 0.75, 0.1886], ["In", 0.75, 0.5, 0.1886], ["P", 0.125, 0.125, 0.1414], ["P", 0.375, 0.375, 0.1414], ["P", 0.125, 0.625, 0.1414], ["P", 0.375, 0.875, 0.1414], ["P", 0.625, 0.125, 0.1414], ["P", 0.875, 0.375, 0.1414], ["P", 0.625, 0.625, 0.1414], ["P", 0.875, 0.875, 0.1414], ["In", 0.0069, 0.0013, 0.0916], ["In", 0.2616, 0.2391, 0.0924], ["In", 0.0028, 0.4991, 0.0962], ["In", 0.2504, 0.7527, 0.0916], ["In", 0.4993, 0.9998, 0.092], ["In", 0.7549, 0.2461, 0.0925], ["In", 0.5052, 0.4987, 0.0917], ["In", 0.7447, 0.753, 0.0949], ["P", 0.1355, 0.3765, 0.0524], ["P", 0.3858, 0.1212, 0.0396], ["P", 0.1395, 0.8877, 0.0416], ["P", 0.3897, 0.6379, 0.0434], ["P", 0.6299, 0.3686, 0.0436], ["P", 0.8918, 0.1337, 0.0426], ["P", 0.629, 0.8778, 0.0445], ["P", 0.8776, 0.6306, 0.0517], ["In", 0.0187, 0.2714, 0.9975], ["In", 0.2811, 0.9902, 0.9844], ["In", 0.9939, 0.7618, 0.0054], ["In", 0.2478, 0.5126, 0.0077], ["In", 0.5255, 0.2353, 0.9888], ["In", 0.756, 0.007, 0.9996], ["In", 0.498, 0.7765, 0.9916], ["In", 0.7887, 0.4777, 0.0082], ["Ti", 0.0654, 0.9091, 0.7184], ["O", 0.9602, 0.9051, 0.8844], ["O", 0.6287, 0.0516, 0.8075], ["Ti", 0.9368, 0.2544, 0.5268], ["O", 0.035, 0.15, 0.5031], ["O", 0.7923, 0.0736, 0.8675], ["O", 0.6457, 0.1152, 0.4882], ["Ti", 0.2814, 0.5494, 0.6872], ["O", 0.087, 0.5787, 0.7833], ["O", 0.3429, 0.62, 0.7344], ["O", 0.0314, 0.5738, 0.5913], ["Ti", 0.8798, 0.3565, 0.6823], ["O", 0.3772, 0.0481, 0.8434], ["O", 0.2873, 0.7181, 0.8025], ["O", 0.5226, 0.0328, 0.7066], ["Ti", 0.5417, 0.3554, 0.8772], ["O", 0.5342, 0.8574, 0.8582], ["Ti", 0.0738, 0.7355, 0.7853], ["Ti", 0.5968, 0.8975, 0.6958], ["O", 0.6902, 0.6578, 0.5971], ["Ti", 0.4236, 0.9896, 0.8982], ["Ti", 0.5973, 0.2071, 0.804], ["O", 0.9336, 0.4142, 0.9741], ["Ti", 0.3805, 0.5672, 0.7956], ["Ti", 0.7029, 0.5488, 0.6508], ["O", 0.7601, 0.7047, 0.8861], ["O", 0.57, 0.6705, 0.9477], ["O", 0.8375, 0.4937, 0.8584], ["O", 0.2044, 0.4753, 0.9433], ["O", 0.6079, 0.2776, 0.7557], ["O", 0.1258, 0.6561, 0.5103], ["O", 0.5652, 0.0546, 0.8922], ["O", 0.7364, 0.9863, 0.7008], ["Ti", 0.4125, 0.7685, 0.8412], ["O", 0.909, 0.0203, 0.631], ["O", 0.9267, 0.4456, 0.7252], ["O", 0.0653, 0.8731, 0.6595], ["O", 0.1539, 0.2242, 0.9562], ["Ti", 0.4166, 0.1697, 0.5676], ["O", 0.1217, 0.6346, 0.9893], ["O", 0.8292, 0.292, 0.912], ["Ti", 0.6534, 0.3016, 0.6257], ["Ti", 0.3747, 0.3497, 0.6481], ["O", 0.5852, 0.2175, 0.5791], ["O", 0.4865, 0.0591, 0.5378], ["O", 0.4805, 0.737, 0.7819], ["O", 0.3305, 0.6443, 0.5555], ["Ti", 0.0125, 0.1415, 0.7507], ["Ti", 0.0613, 0.4177, 0.5899], ["O", 0.6227, 0.8523, 0.641], ["O", 0.1475, 0.7218, 0.903], ["O", 0.9472, 0.6903, 0.9412], ["Ti", 0.152, 0.8671, 0.8828], ["O", 0.4219, 0.6207, 0.8506], ["Ti", 0.9752, 0.5196, 0.8378], ["O", 0.1541, 0.0548, 0.611], ["O", 0.4378, 0.8377, 0.7077], ["O", 0.8378, 0.5935, 0.6541], ["Ti", 0.259, 0.114, 0.6489], ["O", 0.2695, 0.1985, 0.7944], ["O", 0.8641, 0.8121, 0.5966], ["Ti", 0.9845, 0.9072, 0.6042], ["Ti", 0.1546, 0.1225, 0.9086], ["O", 0.9405, 0.6809, 0.8231], ["O", 0.9978, 0.4077, 0.5368], ["O", 0.6427, 0.6223, 0.4966], ["Ti", 0.161, 0.6395, 0.5645], ["O", 0.3672, 0.3948, 0.7068], ["Ti", 0.272, 0.3403, 0.9325], ["Mg", 0.8058, 0.8928, 0.7516], ["Ti", 0.3783, 0.9977, 0.716], ["O", 0.9653, 0.8191, 0.7509], ["O", 0.8609, 0.3368, 0.4844], ["O", 0.841, 0.8575, 0.5025], ["O", 0.0471, 0.2403, 0.5762], ["O", 0.0046, 0.3937, 0.8071], ["O", 0.7002, 0.9785, 0.571], ["O", 0.002, 0.1373, 0.9003], ["O", 0.2151, 0.2517, 0.8786], ["O", 0.5123, 0.5181, 0.7722], ["O", 0.0264, 0.4946, 0.8934], ["Ti", 0.8558, 0.8314, 0.92], ["O", 0.712, 0.6319, 0.7893], ["Ti", 0.6764, 0.56, 0.5518], ["O", 0.3478, 0.4067, 0.5031], ["O", 0.5296, 0.3173, 0.6589], ["O", 0.6828, 0.4426, 0.5988], ["O", 0.8097, 0.1831, 0.5453], ["O", 0.9555, 0.1132, 0.8016], ["O", 0.2661, 0.1678, 0.5372], ["Ti", 0.3333, 0.7761, 0.7489], ["O", 0.7305, 0.9056, 0.91], ["O", 0.9713, 0.3804, 0.637], ["O", 0.6643, 0.7973, 0.7327], ["Ti", 0.223, 0.8263, 0.6365], ["O", 0.3334, 0.0914, 0.9256], ["O", 0.3772, 0.3817, 0.8869], ["O", 0.0997, 0.2796, 0.7426], ["O", 0.7517, 0.5105, 0.9438], ["O", 0.368, 0.334, 0.9752], ["O", 0.3944, 0.3277, 0.5838], ["O", 0.1275, 0.7835, 0.5895], ["O", 0.2484, 0.6915, 0.659], ["O", 0.9022, 0.2124, 0.7064], ["O", 0.8268, 0.5644, 0.5392], ["Ti", 0.938, 0.054, 0.859], ["O", 0.2039, 0.4706, 0.5721], ["O", 0.4625, 0.2717, 0.8276], ["Ti", 0.6567, 0.9661, 0.8558], ["Ti", 0.4076, 0.7869, 0.5549], ["Ti", 0.0578, 0.4352, 0.7536], ["Mg", 0.2677, 0.2778, 0.7369], ["Ti", 0.1204, 0.1158, 0.5581], ["O", 0.3447, 0.8549, 0.5999], ["O", 0.1726, 0.7959, 0.7383], ["Ti", 0.8718, 0.4265, 0.9147], ["O", 0.3531, 0.496, 0.6348], ["O", 0.5608, 0.7986, 0.5564], ["O", 0.0261, 0.9778, 0.5516], ["O", 0.3175, 0.1411, 0.7059], ["O", 0.3336, 0.942, 0.7693], ["Ti", 0.0817, 0.6104, 0.9332], ["O", 0.2668, 0.9556, 0.6737], ["Ti", 0.7915, 0.7143, 0.8287], ["O", 0.1108, 0.8309, 0.8263], ["O", 0.6628, 0.2753, 0.8499], ["O", 0.1577, 0.4872, 0.7058], ["O", 0.7569, 0.1974, 0.6433], ["Ti", 0.8339, 0.0852, 0.6752], ["O", 0.3651, 0.8499, 0.5037], ["O", 0.3122, 0.8587, 0.8754], ["O", 0.5914, 0.5006, 0.8772], ["O", 0.4165, 0.8989, 0.9549], ["O", 0.8726, 0.8812, 0.976], ["Mg", 0.549, 0.4035, 0.7213], ["O", 0.1546, 0.9679, 0.9322], ["O", 0.1512, 0.0325, 0.8528], ["Ti", 0.6864, 0.8347, 0.5902], ["O", 0.2382, 0.2688, 0.6465], ["Mg", 0.8816, 0.6443, 0.5949], ["O", 0.7292, 0.398, 0.6747], ["Ti", 0.2593, 0.0489, 0.8096], ["Ti", 0.599, 0.6551, 0.7531], ["Ti", 0.3659, 0.4645, 0.5562], ["O", 0.9432, 0.0156, 0.718], ["Ti", 0.6585, 0.6003, 0.9119], ["O", 0.3906, 0.1102, 0.6186], ["Mg", 0.6996, 0.1821, 0.909], ["O", 0.6096, 0.5769, 0.6991], ["Ti", 0.6687, 0.1118, 0.5459], ["O", 0.5172, 0.5035, 0.543], ["O", 0.1298, 0.0335, 0.7504], ["Ti", 0.3143, 0.3114, 0.837], ["O", 0.5699, 0.2944, 0.9269], ["O", 0.7698, 0.8603, 0.8152], ["O", 0.6661, 0.1301, 0.9698], ["O", 0.2928, 0.4369, 0.802]]}, "definitions": "The barrier for holes is the channel's valence edge less the insulator's, and that for electrons is the insulator's conduction edge less the channel's. By our own rule, the glass's valence edge passes over one filled level for every 20 anions, which in oxides usually puts it 0.2 to 0.7 eV under the highest, and with nitrogen can put it further. Its conduction edge passes over up to as many empty levels that are spread over fewer than ten atoms.", "run_times": ["r²SCAN and HSE06 on the channel's crystal in our DFT code (8 atoms): 28 s on 16 vCPUs (AMD EPYC).", "melt, quench and vibrations of the glass with PET-MAD, 6 runs (107 atoms): 1,479 to 1,655 s each on 4 vCPUs (Intel Xeon).", "r²SCAN relaxation of the glass in our DFT code, 6 runs (107 atoms): 259 to 1,138 s each on 16 vCPUs (Intel Xeon).", "levels of the glass in our DFT code, once with HSE06 and twice with dielectric-dependent PBE0, 6 runs (107 atoms): 349 to 669 s each on 16 vCPUs (AMD EPYC, Intel Xeon).", "melt and quench of the insulator on the channel with PET-MAD, 10 runs (245 atoms): 713 to 1,335 s each on 16 vCPUs (AMD EPYC, Intel Xeon).", "r²SCAN relaxation of the stack in our DFT code, 10 runs (245 atoms): 206 to 483 s each on 16 vCPUs (AMD EPYC, Intel Xeon)."]}